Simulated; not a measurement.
{"formula": "Sm2Al3Ge4", "space_group": "Cmce", "property": "plasma frequency and Fermi velocity", "method": {"name": "r²SCAN", "program": "Our DFT code and BoltzTraP2 26.3.1", "known_error": "In our tests on 28 metals, its plasma frequencies missed the measured ones by 13% in the median and were mostly too high, most of all in the magnets Fe and FeSn, at 1.7 and 2.6 times the measured."}, "notes": ["BoltzTraP2 interpolated the bands from 770 irreducible k-points. The sums over the Fermi surface are at 300 K, without spin–orbit coupling. The plasma frequency is Drude's, unscreened. All electrons are taken to have one mean free path λ, which isn't calculated. Correlations that make electrons heavier are left out.", "The remaining notes are on the crystal's structure and ground state.", "Sm is calculated as trivalent, with its 4f electrons held in the core, so their moment and levels are left out. Its PAW file is pslibrary's, regenerated with an added f projector that was set by agreement with VASP."], "values": {"plasma_frequency_eV": 3.52, "rms_fermi_velocity_1e5_m_per_s": 6.25, "resistivity_times_mean_free_path_1e-16_ohm_m2": 28.4, "lowest_plasma_frequency_eV": 1.99, "highest_plasma_frequency_eV": 4.93, "resistivity_times_mean_free_path_along_best_axis_1e-16_ohm_m2": 18.0, "resistivity_times_mean_free_path_along_worst_axis_1e-16_ohm_m2": 61.5}, "structure": {"cell": {"a": 6.065, "b": 14.814, "c": 7.898}, "sites": [["Sm", "8f", 0, 0.1142, 0.4184], ["Al", "4a", 0, 0, 0], ["Al", "8e", 0.25, 0.2843, 0.25], ["Ge", "8e", 0.25, 0.4538, 0.25], ["Ge", "8f", 0, 0.1868, 0.054]], "relaxed_in": "r²SCAN", "starting_structure": "a calculated one from the Materials Project"}, "ground_state": {"method": "r²SCAN", "program": "our DFT code", "energy_above_hull_meV_per_atom": 53, "magnetic_order_without_4f_moments": "none"}, "notes_on_the_results": {"notes": ["The plasma frequency is 4.93 eV along a, 2.99 along c and 1.99 along b, with a root mean square of 3.52. On their own k-mesh, these sums have 0.24 states per eV and atom at the Fermi level.", "The resistivity times λ is 18.0 × 10⁻¹⁶ Ω m² along a, 29.5 along c and 61.5 along b, with a harmonic mean of 28.4."]}, "run_times": {"this_property": ["Our DFT code, r²SCAN single point with band energies, 7 runs (18 atoms, 160 k-points): from 19 s (bands at 51 k-points) to 64 s (bands at 770 k-points) on 16 vCPUs (AMD EPYC), summing to 4.2 min.", "BoltzTraP2, band interpolation and Boltzmann transport, 4 runs (18 atoms, 8 bands): from 3 s (280 irreducible k-points) to 5 s (770 irreducible k-points) on 4 vCPUs (AMD EPYC), summing to 17 s.", "Together these used 68 vCPU-minutes."]}}